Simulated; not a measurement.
{"material": "amorphous Ti₀.₉Zr₀.₁O₂ on GaSb", "family": "amorphous insulators on silicon, germanium and other cubic channels", "design": {"channel": "GaSb", "host": "Ti", "guest": "Zr", "share": 0.1, "nitrogen": 0}, "what": "one periodic stack of amorphous Ti₀.₉Zr₀.₁O₂ and GaSb(001), with two interfaces", "formula": "Ga48Ti47Zr5O116Sb40", "method": "A stack is periodic, with two abrupt interfaces on GaSb(001), and has no native oxide, interlayer, hydrogen or fixed charge. Both of the channel's faces end in Ga. The insulator has just enough extra anions to take the electrons of the faces' cut bonds. The insulator was melted and quenched between the faces by the learned potential PET-MAD, with every mass set to 25 u, under restraints that keep the channel whole, its back bonds free of anions, the anions apart and the film unpolarised. Then r²SCAN relaxed it for up to about eight steps at one k-point, with the channel's inner planes held, and lined up the two sides by the potentials at their atoms. The insulator's edges are medians over 6 cells of the glass alone, which PET-MAD quenched and r²SCAN relaxed. They are from PBE0 with 1/ε∞ of exact exchange, in one snapshot of PET-MAD's zero-point and 300 K vibrations. The channel's edges are HSE06's at r²SCAN's lattice, with the valence edge raised as spin–orbit coupling raises r²SCAN's. The code is our DFT code, but for the channel's lattice and spin–orbit shift and the glass's ε∞, which are VASP's.", "check_against_measurements": {"summary": "This method failed its check, against internal photoemission from one group on 12 channels and photoemission from seven groups on silicon. Between channels, a change in the insulator's conduction edge over the channel's valence edge was 0.68 eV off (root mean square), where 0.5 was allowed and predicting no change gives 0.70. A change of insulator was 0.69 eV off for electrons, against 0.64, and 0.87 for holes, against 0.92. Without silica, both were about twice as far off as predicting no change. Against internal photoemission, the conduction edges of insulators other than silica lay 0.5 eV too low on silicon, on average, and 0.5 eV too high on germanium. Barriers for holes were 0.7 eV too high on average, and Al₂O₃'s and HfO₂'s on silicon 0.9 to 2.3 eV too high. Nine of the alloy channels weren't compared, SiGe among them. The channel's gap, which the barrier for electrons subtracts, is unchecked, as are the density, the permittivity and the bonds.", "properties": {}}, "caveats": ["The potential feels no long-range field, and it sets where the ions near the interface end up, and so the interface's dipole. Melting eight pairs again in r²SCAN moved their mean barriers by up to 0.7 eV, and the standard errors leave that out.", "A stack has a gap if r²SCAN gives it over 0.3 eV at its one k-point. The others are averaged in, and the mean is unsound if they are the majority.", "By our own rule, a cell is partly crystallised if its cations' strongest Bragg peak is over half a perfect crystal's. Glassy ones have 0.15 to 0.4 of it, and some lie between.", "The hybrid's gaps of these glasses can miss those of real films by about 2 eV either way. Silica's is 9.9 eV against a measured 8.9 (Afanas'ev and Stesmans, 2000)."], "this_stack": {"electron_barrier_ev": 0.793, "hole_barrier_ev": 3.526, "r2scan_gap_at_one_k_point_ev": 0.792}, "mean_of_all_stacks": {"electron_barrier_ev": 0.748, "hole_barrier_ev": 3.571, "percent_with_a_gap": 90.0}, "partly_crystallised": false, "strongest_bragg_peak_of_the_cations": 0.208, "mean_atom_of_the_channel_faces": {"bonds_to_insulator_anions": 2.0, "bonds_to_insulator_cations": 0.312, "bonds_along_the_face": 0.0, "share_with_under_four_bonds": 0.062}, "largest_force_left_ev_angstrom": 0.161, "quench_ps": 13.8, "structure_from_learned_potential": {"lattice_angstrom": [[12.272, 0.0, 0.0], [0.0, 12.272, 0.0], [0.0, 0.0, 32.756]], "sites_fractional": [["Ga", 0.0432, 0.0528, 0.4749], ["Ga", 0.2438, 0.2406, 0.4634], ["Ga", 0.0174, 0.5198, 0.4576], ["Ga", 0.224, 0.7296, 0.4737], ["Ga", 0.54, 0.0234, 0.4641], ["Ga", 0.7395, 0.2373, 0.4683], ["Ga", 0.4365, 0.4409, 0.4729], ["Ga", 0.7446, 0.7624, 0.4634], ["Sb", 0.1225, 0.3711, 0.4166], ["Sb", 0.3793, 0.1173, 0.4213], ["Sb", 0.1231, 0.8814, 0.4278], ["Sb", 0.3688, 0.6169, 0.4278], ["Sb", 0.6142, 0.375, 0.4258], ["Sb", 0.8811, 0.1243, 0.4236], ["Sb", 0.6237, 0.8772, 0.4152], ["Sb", 0.8673, 0.6307, 0.4199], ["Ga", 0.9938, 0.2473, 0.3736], ["Ga", 0.2492, 0.9942, 0.3766], ["Ga", 0.0035, 0.7586, 0.3764], ["Ga", 0.2508, 0.5019, 0.3749], ["Ga", 0.5005, 0.2487, 0.3757], ["Ga", 0.7583, 0.0058, 0.3738], ["Ga", 0.4898, 0.7403, 0.3757], ["Ga", 0.7401, 0.4942, 0.3761], ["Sb", 0.125, 0.125, 0.3278], ["Sb", 0.375, 0.375, 0.3278], ["Sb", 0.125, 0.625, 0.3278], ["Sb", 0.375, 0.875, 0.3278], ["Sb", 0.625, 0.125, 0.3278], ["Sb", 0.875, 0.375, 0.3278], ["Sb", 0.625, 0.625, 0.3278], ["Sb", 0.875, 0.875, 0.3278], ["Ga", 0.0, 0.0, 0.281], ["Ga", 0.25, 0.25, 0.281], ["Ga", 0.0, 0.5, 0.281], ["Ga", 0.25, 0.75, 0.281], ["Ga", 0.5, 0.0, 0.281], ["Ga", 0.75, 0.25, 0.281], ["Ga", 0.5, 0.5, 0.281], ["Ga", 0.75, 0.75, 0.281], ["Sb", 0.125, 0.375, 0.2342], ["Sb", 0.375, 0.125, 0.2342], ["Sb", 0.125, 0.875, 0.2342], ["Sb", 0.375, 0.625, 0.2342], ["Sb", 0.625, 0.375, 0.2342], ["Sb", 0.875, 0.125, 0.2342], ["Sb", 0.625, 0.875, 0.2342], ["Sb", 0.875, 0.625, 0.2342], ["Ga", 0.0, 0.25, 0.1873], ["Ga", 0.25, 0.0, 0.1873], ["Ga", 0.0, 0.75, 0.1873], ["Ga", 0.25, 0.5, 0.1873], ["Ga", 0.5, 0.25, 0.1873], ["Ga", 0.75, 0.0, 0.1873], ["Ga", 0.5, 0.75, 0.1873], ["Ga", 0.75, 0.5, 0.1873], ["Sb", 0.125, 0.125, 0.1405], ["Sb", 0.375, 0.375, 0.1405], ["Sb", 0.125, 0.625, 0.1405], ["Sb", 0.375, 0.875, 0.1405], ["Sb", 0.625, 0.125, 0.1405], ["Sb", 0.875, 0.375, 0.1405], ["Sb", 0.625, 0.625, 0.1405], ["Sb", 0.875, 0.875, 0.1405], ["Ga", 0.9994, 0.0019, 0.0923], ["Ga", 0.2457, 0.2526, 0.0939], ["Ga", 0.9994, 0.5021, 0.0924], ["Ga", 0.2471, 0.7532, 0.0909], ["Ga", 0.5034, 0.9961, 0.0913], ["Ga", 0.7474, 0.2519, 0.0915], ["Ga", 0.4991, 0.5013, 0.0949], ["Ga", 0.7459, 0.7526, 0.0938], ["Sb", 0.1283, 0.3803, 0.0464], ["Sb", 0.3672, 0.123, 0.0475], ["Sb", 0.1177, 0.8778, 0.0422], ["Sb", 0.3791, 0.624, 0.0474], ["Sb", 0.6194, 0.3817, 0.0472], ["Sb", 0.875, 0.1268, 0.0449], ["Sb", 0.6287, 0.8708, 0.0423], ["Sb", 0.8593, 0.62, 0.0477], ["Ga", 0.0124, 0.2466, 0.0012], ["Ga", 0.2148, 0.0405, 0.9988], ["Ga", 0.9549, 0.7654, 0.0029], ["Ga", 0.2797, 0.4795, 0.0003], ["Ga", 0.4709, 0.2728, 0.0059], ["Ga", 0.7766, 0.9809, 0.9968], ["Ga", 0.5162, 0.7214, 0.9972], ["Ga", 0.731, 0.509, 0.9943], ["Ti", 0.2308, 0.637, 0.7402], ["O", 0.2027, 0.1872, 0.8071], ["Ti", 0.3139, 0.2644, 0.8455], ["O", 0.3297, 0.7485, 0.7702], ["Ti", 0.3926, 0.0747, 0.7723], ["O", 0.6203, 0.4931, 0.6084], ["O", 0.8616, 0.43, 0.5962], ["O", 0.5358, 0.0954, 0.7504], ["Ti", 0.0706, 0.5821, 0.5395], ["O", 0.9509, 0.5094, 0.6703], ["O", 0.4054, 0.7565, 0.6039], ["O", 0.2862, 0.1267, 0.7345], ["O", 0.6046, 0.6115, 0.9748], ["O", 0.1463, 0.1512, 0.4882], ["O", 0.6842, 0.7219, 0.8001], ["O", 0.7356, 0.5555, 0.7665], ["O", 0.402, 0.1724, 0.8118], ["O", 0.376, 0.9522, 0.72], ["O", 0.9994, 0.0281, 0.9272], ["O", 0.5262, 0.9926, 0.9116], ["Zr", 0.6543, 0.6137, 0.9137], ["Zr", 0.8311, 0.4704, 0.7284], ["Ti", 0.0687, 0.4497, 0.776], ["O", 0.3061, 0.7276, 0.6943], ["Ti", 0.221, 0.9409, 0.9012], ["O", 0.9576, 0.0668, 0.6074], ["O", 0.1645, 0.5761, 0.7902], ["Ti", 0.8896, 0.0009, 0.5651], ["O", 0.1564, 0.5976, 0.8901], ["O", 0.9908, 0.6858, 0.5616], ["O", 0.2208, 0.2504, 0.8876], ["O", 0.9612, 0.4911, 0.5108], ["O", 0.1205, 0.8505, 0.9191], ["O", 0.4957, 0.7847, 0.6784], ["O", 0.1139, 0.7305, 0.72], ["O", 0.4928, 0.5716, 0.673], ["O", 0.178, 0.9284, 0.6733], ["O", 0.6313, 0.1363, 0.4831], ["O", 0.1604, 0.4342, 0.6452], ["Ti", 0.7585, 0.5157, 0.6266], ["O", 0.2705, 0.7811, 0.523], ["Ti", 0.4241, 0.4391, 0.7703], ["O", 0.5051, 0.5427, 0.7938], ["O", 0.8047, 0.6556, 0.617], ["O", 0.602, 0.4182, 0.9143], ["Ti", 0.8466, 0.4133, 0.5372], ["O", 0.9026, 0.7958, 0.786], ["O", 0.722, 0.8, 0.5149], ["O", 0.3353, 0.5155, 0.7356], ["O", 0.4932, 0.4731, 0.5235], ["O", 0.6283, 0.2789, 0.5426], ["Ti", 0.907, 0.5697, 0.8556], ["O", 0.2361, 0.6563, 0.6312], ["O", 0.4855, 0.81, 0.8437], ["Ti", 0.0047, 0.6333, 0.7043], ["Ti", 0.6627, 0.9937, 0.7525], ["O", 0.6038, 0.8625, 0.5945], ["O", 0.9988, 0.4901, 0.9736], ["O", 0.7858, 0.5458, 0.9412], ["O", 0.3396, 0.8656, 0.8842], ["Zr", 0.2905, 0.0419, 0.6743], ["O", 0.401, 0.9678, 0.6385], ["O", 0.1706, 0.8062, 0.8334], ["Ti", 0.6568, 0.9043, 0.5467], ["O", 0.2974, 0.1547, 0.6306], ["Ti", 0.6592, 0.5527, 0.8156], ["O", 0.7543, 0.3182, 0.7372], ["O", 0.5889, 0.2292, 0.6826], ["O", 0.8082, 0.3726, 0.9821], ["O", 0.0075, 0.1919, 0.8636], ["O", 0.1602, 0.046, 0.8684], ["O", 0.9014, 0.4654, 0.8182], ["O", 0.0721, 0.4745, 0.5802], ["Ti", 0.5232, 0.8932, 0.6407], ["O", 0.9132, 0.1499, 0.6998], ["Zr", 0.3731, 0.2348, 0.588], ["O", 0.4519, 0.7928, 0.9541], ["O", 0.6614, 0.4072, 0.8294], ["O", 0.1113, 0.6222, 0.4843], ["Ti", 0.9202, 0.7393, 0.6065], ["Ti", 0.9318, 0.319, 0.8418], ["O", 0.6682, 0.9666, 0.8066], ["O", 0.2017, 0.5679, 0.9673], ["Ti", 0.6856, 0.3365, 0.8778], ["O", 0.5204, 0.2244, 0.955], ["O", 0.126, 0.1565, 0.9838], ["O", 0.8777, 0.8797, 0.9747], ["O", 0.3813, 0.378, 0.9766], ["O", 0.1759, 0.8317, 0.6026], ["O", 0.7395, 0.1195, 0.7463], ["O", 0.8578, 0.6775, 0.7108], ["Ti", 0.8829, 0.2208, 0.7486], ["O", 0.001, 0.7157, 0.9524], ["O", 0.0068, 0.6725, 0.8379], ["O", 0.7584, 0.5965, 0.8603], ["O", 0.4305, 0.1702, 0.5351], ["Ti", 0.1646, 0.7854, 0.6575], ["O", 0.3645, 0.3767, 0.673], ["Ti", 0.1635, 0.2166, 0.7495], ["Ti", 0.3916, 0.6676, 0.6492], ["Ti", 0.5875, 0.4166, 0.5575], ["O", 0.6553, 0.1948, 0.8848], ["O", 0.2712, 0.3592, 0.5758], ["Ti", 0.9097, 0.1637, 0.6454], ["O", 0.1926, 0.3664, 0.7561], ["O", 0.2177, 0.5972, 0.5562], ["O", 0.0331, 0.1584, 0.7666], ["O", 0.9718, 0.5093, 0.8987], ["O", 0.8603, 0.2405, 0.8064], ["O", 0.1688, 0.2611, 0.6947], ["Ti", 0.7937, 0.7456, 0.7555], ["Ti", 0.4958, 0.8481, 0.9065], ["O", 0.7671, 0.1721, 0.6312], ["O", 0.0186, 0.7314, 0.6508], ["O", 0.5174, 0.3341, 0.7523], ["O", 0.3258, 0.656, 0.8425], ["Ti", 0.5974, 0.8359, 0.8098], ["O", 0.546, 0.9753, 0.5194], ["Ti", 0.4159, 0.5424, 0.8509], ["O", 0.6272, 0.7728, 0.9059], ["O", 0.8326, 0.2914, 0.5084], ["Ti", 0.1642, 0.6526, 0.842], ["O", 0.7389, 0.4765, 0.6777], ["O", 0.8332, 0.3482, 0.8871], ["O", 0.245, 0.0343, 0.9428], ["Ti", 0.4145, 0.8175, 0.7278], ["O", 0.9585, 0.3551, 0.7422], ["O", 0.7404, 0.029, 0.5539], ["Ti", 0.079, 0.1084, 0.8244], ["Ti", 0.472, 0.4487, 0.6442], ["O", 0.3918, 0.4868, 0.901], ["Ti", 0.6001, 0.1144, 0.9276], ["Ti", 0.0082, 0.4248, 0.6294], ["Ti", 0.6313, 0.1286, 0.6439], ["O", 0.4319, 0.278, 0.8819], ["O", 0.9678, 0.0033, 0.5197], ["O", 0.8707, 0.8657, 0.5872], ["O", 0.9699, 0.5571, 0.752], ["O", 0.5473, 0.1261, 0.5984], ["O", 0.3798, 0.5307, 0.6128], ["O", 0.9949, 0.2802, 0.9446], ["O", 0.6162, 0.9943, 0.6671], ["Ti", 0.4573, 0.3659, 0.9235], ["O", 0.4907, 0.3423, 0.6006], ["O", 0.9242, 0.8573, 0.8742], ["Ti", 0.9755, 0.8864, 0.9257], ["O", 0.9882, 0.2842, 0.6341], ["O", 0.3256, 0.3504, 0.4838], ["O", 0.7402, 0.8707, 0.7349], ["Ti", 0.6207, 0.2346, 0.7356], ["O", 0.7205, 0.4782, 0.5337], ["Ti", 0.0763, 0.5869, 0.9408], ["Ti", 0.2283, 0.3981, 0.6965], ["Ti", 0.9012, 0.4126, 0.9435], ["O", 0.5539, 0.5911, 0.863], ["Zr", 0.1031, 0.1615, 0.9188], ["Ti", 0.9969, 0.8361, 0.8267], ["Ti", 0.2333, 0.4851, 0.5975], ["Ti", 0.3316, 0.8229, 0.8253], ["O", 0.0697, 0.3669, 0.8205], ["O", 0.5362, 0.8589, 0.7599], ["O", 0.3542, 0.4092, 0.821], ["O", 0.0273, 0.9736, 0.8107], ["O", 0.7062, 0.0616, 0.9579], ["O", 0.3468, 0.9548, 0.8029], ["Ti", 0.5719, 0.1416, 0.5405], ["O", 0.1443, 0.5343, 0.7111], ["Ti", 0.2698, 0.7427, 0.5768]]}, "structure_after_r2scan": {"lattice_angstrom": [[12.272, 0.0, 0.0], [0.0, 12.272, 0.0], [0.0, 0.0, 32.756]], "sites_fractional": [["Ga", 0.0483, 0.0558, 0.4747], ["Ga", 0.2481, 0.2437, 0.4648], ["Ga", 0.02, 0.5225, 0.4565], ["Ga", 0.2294, 0.7254, 0.4687], ["Ga", 0.5441, 0.0235, 0.4659], ["Ga", 0.7472, 0.2388, 0.4656], ["Ga", 0.4435, 0.4403, 0.473], ["Ga", 0.7466, 0.7611, 0.463], ["Sb", 0.1254, 0.3717, 0.4175], ["Sb", 0.383, 0.1183, 0.4233], ["Sb", 0.126, 0.8829, 0.4284], ["Sb", 0.3725, 0.6116, 0.4261], ["Sb", 0.6168, 0.3741, 0.4257], ["Sb", 0.8867, 0.124, 0.423], ["Sb", 0.6246, 0.8774, 0.4161], ["Sb", 0.8703, 0.6321, 0.4191], ["Ga", 0.9966, 0.2499, 0.3731], ["Ga", 0.2527, 0.9964, 0.3767], ["Ga", 0.0059, 0.7617, 0.3758], ["Ga", 0.2507, 0.5008, 0.3739], ["Ga", 0.5012, 0.2481, 0.3756], ["Ga", 0.7595, 0.0058, 0.3738], ["Ga", 0.4911, 0.7407, 0.3753], ["Ga", 0.7414, 0.495, 0.3756], ["Sb", 0.125, 0.125, 0.3278], ["Sb", 0.375, 0.375, 0.3278], ["Sb", 0.125, 0.625, 0.3278], ["Sb", 0.375, 0.875, 0.3278], ["Sb", 0.625, 0.125, 0.3278], ["Sb", 0.875, 0.375, 0.3278], ["Sb", 0.625, 0.625, 0.3278], ["Sb", 0.875, 0.875, 0.3278], ["Ga", 0.0, 0.0, 0.281], ["Ga", 0.25, 0.25, 0.281], ["Ga", 0.0, 0.5, 0.281], ["Ga", 0.25, 0.75, 0.281], ["Ga", 0.5, 0.0, 0.281], ["Ga", 0.75, 0.25, 0.281], ["Ga", 0.5, 0.5, 0.281], ["Ga", 0.75, 0.75, 0.281], ["Sb", 0.125, 0.375, 0.2342], ["Sb", 0.375, 0.125, 0.2342], ["Sb", 0.125, 0.875, 0.2342], ["Sb", 0.375, 0.625, 0.2342], ["Sb", 0.625, 0.375, 0.2342], ["Sb", 0.875, 0.125, 0.2342], ["Sb", 0.625, 0.875, 0.2342], ["Sb", 0.875, 0.625, 0.2342], ["Ga", 0.0, 0.25, 0.1873], ["Ga", 0.25, 0.0, 0.1873], ["Ga", 0.0, 0.75, 0.1873], ["Ga", 0.25, 0.5, 0.1873], ["Ga", 0.5, 0.25, 0.1873], ["Ga", 0.75, 0.0, 0.1873], ["Ga", 0.5, 0.75, 0.1873], ["Ga", 0.75, 0.5, 0.1873], ["Sb", 0.125, 0.125, 0.1405], ["Sb", 0.375, 0.375, 0.1405], ["Sb", 0.125, 0.625, 0.1405], ["Sb", 0.375, 0.875, 0.1405], ["Sb", 0.625, 0.125, 0.1405], ["Sb", 0.875, 0.375, 0.1405], ["Sb", 0.625, 0.625, 0.1405], ["Sb", 0.875, 0.875, 0.1405], ["Ga", 0.0009, 0.0005, 0.0928], ["Ga", 0.2457, 0.2526, 0.0948], ["Ga", 0.0004, 0.5018, 0.0929], ["Ga", 0.2485, 0.7522, 0.0916], ["Ga", 0.5062, 0.9936, 0.0923], ["Ga", 0.749, 0.2501, 0.092], ["Ga", 0.5, 0.5014, 0.0951], ["Ga", 0.7479, 0.7499, 0.094], ["Sb", 0.1297, 0.3807, 0.0465], ["Sb", 0.3674, 0.1193, 0.05], ["Sb", 0.1199, 0.8759, 0.0426], ["Sb", 0.38, 0.6242, 0.0475], ["Sb", 0.6204, 0.379, 0.0474], ["Sb", 0.8774, 0.1251, 0.0452], ["Sb", 0.631, 0.8684, 0.0427], ["Sb", 0.8631, 0.6186, 0.0472], ["Ga", 0.0157, 0.2444, 0.0027], ["Ga", 0.2184, 0.0377, 0.0011], ["Ga", 0.9619, 0.7639, 0.0033], ["Ga", 0.2808, 0.4798, 0.0011], ["Ga", 0.47, 0.2675, 0.0093], ["Ga", 0.7828, 0.975, 0.9989], ["Ga", 0.5192, 0.721, 0.9982], ["Ga", 0.7384, 0.5003, 0.9965], ["Ti", 0.2427, 0.6299, 0.7389], ["O", 0.2094, 0.1871, 0.8081], ["Ti", 0.3234, 0.2552, 0.8491], ["O", 0.3334, 0.7386, 0.7712], ["Ti", 0.4, 0.0667, 0.7742], ["O", 0.6304, 0.4825, 0.6113], ["O", 0.8709, 0.433, 0.5952], ["O", 0.5354, 0.092, 0.7484], ["Ti", 0.0738, 0.5823, 0.539], ["O", 0.9833, 0.5407, 0.658], ["O", 0.4144, 0.7431, 0.5961], ["O", 0.2928, 0.1145, 0.7364], ["O", 0.608, 0.6114, 0.9767], ["O", 0.1501, 0.1536, 0.4895], ["O", 0.7174, 0.7305, 0.7932], ["O", 0.7061, 0.5275, 0.7698], ["O", 0.4081, 0.1591, 0.8149], ["O", 0.3763, 0.9366, 0.7171], ["O", 0.0108, 0.0225, 0.9281], ["O", 0.527, 0.9836, 0.913], ["Zr", 0.655, 0.6078, 0.9168], ["Zr", 0.8252, 0.4671, 0.7372], ["Ti", 0.0835, 0.4444, 0.7722], ["O", 0.3344, 0.692, 0.6993], ["Ti", 0.2317, 0.9397, 0.9026], ["O", 0.9608, 0.0681, 0.6092], ["O", 0.1743, 0.5647, 0.7905], ["Ti", 0.8918, 0.0108, 0.565], ["O", 0.1554, 0.5802, 0.8879], ["O", 0.99, 0.6792, 0.5636], ["O", 0.2299, 0.2477, 0.8909], ["O", 0.9627, 0.4956, 0.5099], ["O", 0.132, 0.8454, 0.9183], ["O", 0.4964, 0.7842, 0.6735], ["O", 0.1222, 0.7156, 0.7216], ["O", 0.5029, 0.5739, 0.6672], ["O", 0.1774, 0.9469, 0.6648], ["O", 0.6408, 0.1366, 0.4835], ["O", 0.1711, 0.4253, 0.6421], ["Ti", 0.7682, 0.5134, 0.6273], ["O", 0.2903, 0.7694, 0.517], ["Ti", 0.4207, 0.4272, 0.774], ["O", 0.4999, 0.53, 0.7993], ["O", 0.799, 0.6576, 0.618], ["O", 0.6029, 0.4064, 0.9207], ["Ti", 0.8513, 0.416, 0.5359], ["O", 0.932, 0.8115, 0.7813], ["O", 0.7293, 0.7968, 0.5154], ["O", 0.341, 0.5006, 0.7372], ["O", 0.5002, 0.4729, 0.5241], ["O", 0.6415, 0.2797, 0.5455], ["Ti", 0.9013, 0.5662, 0.8529], ["O", 0.24, 0.7058, 0.6334], ["O", 0.4982, 0.7974, 0.8403], ["Ti", 0.0136, 0.6255, 0.7052], ["Ti", 0.6651, 0.9921, 0.7456], ["O", 0.6145, 0.868, 0.5972], ["O", 0.0066, 0.487, 0.9709], ["O", 0.7857, 0.5343, 0.9425], ["O", 0.3477, 0.8612, 0.8826], ["Zr", 0.3003, 0.0433, 0.6739], ["O", 0.4063, 0.964, 0.6361], ["O", 0.1755, 0.7965, 0.8328], ["Ti", 0.6732, 0.902, 0.5485], ["O", 0.3195, 0.1572, 0.6318], ["Ti", 0.6543, 0.5255, 0.8212], ["O", 0.7541, 0.3134, 0.741], ["O", 0.591, 0.2391, 0.6837], ["O", 0.8225, 0.3671, 0.9846], ["O", 0.0164, 0.1958, 0.8649], ["O", 0.1713, 0.0474, 0.8705], ["O", 0.8747, 0.4552, 0.8186], ["O", 0.0821, 0.4562, 0.5744], ["Ti", 0.5338, 0.902, 0.6421], ["O", 0.9193, 0.1382, 0.7017], ["Zr", 0.3924, 0.2228, 0.5854], ["O", 0.4548, 0.7852, 0.953], ["O", 0.6531, 0.384, 0.8356], ["O", 0.1161, 0.6225, 0.4853], ["Ti", 0.9074, 0.7458, 0.6031], ["Ti", 0.9294, 0.3161, 0.8417], ["O", 0.6677, 0.9602, 0.8004], ["O", 0.2062, 0.5701, 0.9668], ["Ti", 0.6855, 0.3217, 0.8848], ["O", 0.5164, 0.2139, 0.9584], ["O", 0.1315, 0.1547, 0.9853], ["O", 0.8842, 0.8773, 0.9747], ["O", 0.3825, 0.3735, 0.9797], ["O", 0.1739, 0.8494, 0.5846], ["O", 0.7391, 0.1187, 0.745], ["O", 0.8659, 0.6713, 0.7147], ["Ti", 0.8875, 0.2158, 0.7492], ["O", 0.0066, 0.7145, 0.9522], ["O", 0.0075, 0.6652, 0.8354], ["O", 0.7527, 0.5925, 0.8609], ["O", 0.4526, 0.1557, 0.5342], ["Ti", 0.147, 0.8213, 0.6371], ["O", 0.3739, 0.3706, 0.6748], ["Ti", 0.171, 0.2055, 0.7498], ["Ti", 0.3985, 0.672, 0.6459], ["Ti", 0.5962, 0.4183, 0.5577], ["O", 0.6606, 0.1802, 0.8894], ["O", 0.2812, 0.3408, 0.5717], ["Ti", 0.9162, 0.1646, 0.6483], ["O", 0.2041, 0.3534, 0.7555], ["O", 0.2177, 0.5997, 0.5602], ["O", 0.0394, 0.1555, 0.7679], ["O", 0.963, 0.5071, 0.8962], ["O", 0.8656, 0.2285, 0.8073], ["O", 0.1783, 0.2477, 0.6942], ["Ti", 0.8174, 0.7715, 0.7523], ["Ti", 0.5018, 0.8393, 0.9059], ["O", 0.7734, 0.1761, 0.6346], ["O", 0.0047, 0.7699, 0.6445], ["O", 0.5159, 0.3232, 0.7571], ["O", 0.3281, 0.6494, 0.8451], ["Ti", 0.6096, 0.8258, 0.8043], ["O", 0.5644, 0.9685, 0.5203], ["Ti", 0.4122, 0.5317, 0.8547], ["O", 0.6332, 0.7663, 0.9067], ["O", 0.8366, 0.2951, 0.5071], ["Ti", 0.1639, 0.6422, 0.8408], ["O", 0.7744, 0.4728, 0.679], ["O", 0.8346, 0.3358, 0.8894], ["O", 0.2533, 0.0289, 0.9454], ["Ti", 0.4189, 0.804, 0.7269], ["O", 0.9576, 0.3473, 0.7414], ["O", 0.7426, 0.0417, 0.5543], ["Ti", 0.088, 0.1103, 0.8267], ["Ti", 0.4713, 0.4472, 0.6434], ["O", 0.3878, 0.4728, 0.9043], ["Ti", 0.5973, 0.1043, 0.9315], ["Ti", 0.0166, 0.4278, 0.6259], ["Ti", 0.6364, 0.1365, 0.647], ["O", 0.4438, 0.2683, 0.8836], ["O", 0.9697, 0.0134, 0.5206], ["O", 0.8548, 0.8707, 0.5805], ["O", 0.9751, 0.5447, 0.7525], ["O", 0.5567, 0.1317, 0.6012], ["O", 0.364, 0.5284, 0.6164], ["O", 1.0, 0.2755, 0.9457], ["O", 0.6181, 0.0034, 0.6731], ["Ti", 0.4582, 0.3554, 0.9271], ["O", 0.4912, 0.3473, 0.5987], ["O", 0.938, 0.8521, 0.8742], ["Ti", 0.9856, 0.88, 0.9259], ["O", 0.9844, 0.2938, 0.6427], ["O", 0.3343, 0.3499, 0.4859], ["O", 0.7608, 0.889, 0.7266], ["Ti", 0.6216, 0.2326, 0.7375], ["O", 0.7259, 0.4838, 0.5346], ["Ti", 0.082, 0.5852, 0.9396], ["Ti", 0.2353, 0.3866, 0.6954], ["Ti", 0.9055, 0.4062, 0.943], ["O", 0.5513, 0.5758, 0.868], ["Zr", 0.1089, 0.1581, 0.9212], ["Ti", 0.0154, 0.8353, 0.8268], ["Ti", 0.2371, 0.463, 0.5923], ["Ti", 0.3434, 0.8106, 0.8259], ["O", 0.0617, 0.3747, 0.8188], ["O", 0.5489, 0.8402, 0.7539], ["O", 0.3497, 0.3987, 0.8248], ["O", 0.0439, 0.9742, 0.8133], ["O", 0.7032, 0.0547, 0.9619], ["O", 0.3602, 0.9411, 0.8014], ["Ti", 0.5978, 0.1388, 0.5405], ["O", 0.1476, 0.5169, 0.7128], ["Ti", 0.28, 0.7448, 0.5704]]}, "definitions": "The barrier for holes is the channel's valence edge less the insulator's, and that for electrons is the insulator's conduction edge less the channel's. By our own rule, the glass's valence edge passes over one filled level for every 20 anions, which in oxides usually puts it 0.2 to 0.7 eV under the highest, and with nitrogen can put it further. Its conduction edge passes over up to as many empty levels that are spread over fewer than ten atoms.", "run_times": ["r²SCAN and HSE06 on the channel's crystal in our DFT code (8 atoms): 64 s on 16 vCPUs (AMD EPYC).", "melt, quench and vibrations of the glass with PET-MAD, 6 runs (102 atoms): 1,871 to 3,181 s each on 4 vCPUs (AMD EPYC).", "r²SCAN relaxation of the glass in our DFT code, 6 runs (102 atoms): 281 to 571 s each on 16 vCPUs (AMD EPYC, Intel Xeon).", "levels of the glass in our DFT code, once with HSE06 and twice with dielectric-dependent PBE0, 6 runs (102 atoms): 290 to 470 s each on 16 vCPUs (AMD EPYC, Intel Xeon).", "melt and quench of the insulator on the channel with PET-MAD, 10 runs (256 atoms): 940 to 3,460 s each on 16 vCPUs (AMD EPYC, Intel Xeon).", "r²SCAN relaxation of the stack in our DFT code, 10 runs (256 atoms): 298 to 806 s each on 16 vCPUs (AMD EPYC, Intel Xeon)."]}